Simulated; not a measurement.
{"formula": "V3MoO6", "space_group": "R3", "property": "surface energy and band edges", "of": {"face": "(0 1 -1 2)", "terminations": ["2 O, with VMo at 0.43 Å beneath it as cut", "O, with O at 0.11 Å and 2 V at 0.44 Å beneath it as cut"]}, "method": {"name": "r²SCAN+U (U = 1 eV on V and 2.7 eV on Mo) on a slab", "program": "our DFT code", "known_error": "Magnets with a gap are untested, and on ten faces of other crystals ionisation energies were on average 0.8 eV too low in r²SCAN and 0.4 eV off in HSE06, and up to 1.7 and 1.1 too low. No slab in those tests had a U."}, "notes": ["Those differ slightly, which adds to the error of any difference between the runs, and can by itself fail a check.", "The slab was started in the crystal's magnetic order, and no other was tried at the face.", "The moments are sizes, for each element's outermost atoms, however deep those lie. Each is within a sphere whose radius is about 0.4 of its atom's shortest bond, so a change in that bond at the face changes the value by that alone.", "The cut breaks 10.6 V–O (1.98 to 1.99 Å) and 3.5 Mo–O (2.10 Å) bonds per nm², for the two new faces together.", "The slab's two sides differ, so its energy and stress are their means, and any pair of numbers is in the order of the terminations.", "The slab is bare and stoichiometric. A learned potential (PET-OMat) chose its cut and starting positions, from which r²SCAN+U relaxed it, with its middle held. A reconstruction may have been missed.", "The remaining notes are on the crystal's structure and ground state.", "In r²SCAN+U, our DFT code puts Mo₂O₃, of which our lists have no measured sample, 0.2 eV per Mo below a mixture of Mo and MoO₂, with the metal at its fitted energy. VASP, whose U acts on other orbitals, puts it 0.1 eV above. So the energy of a reaction in which trivalent Mo changes its valence is unsure by a few tenths of an eV per Mo, which can bear on the energy above the hull.", "The gap in r²SCAN+U may be too narrow, but a U on Mo or W can also open a gap in a crystal that is really a metal.", "r²SCAN+U can choose the wrong magnetic order, or give one to a crystal that really has none."], "caution": "Some of these results are doubtful; see the notes after them.", "values": {"mean_surface_energy_J_per_m2": 1.38, "ionisation_energy_eV": [4.26, 4.2], "electron_affinity_eV": [3.44, 3.37], "mean_tensile_surface_stress_averaged_over_directions_N_per_m": 0.3, "outer_atoms_move_out_from_slab_middle_A": [{"O": -0.07}, {"O": -0.09}], "moment_within_spheres_of_topmost_atoms_μB": [{"V": 1.41, "Mo": 1.56}, {"V": 1.41, "Mo": 1.64}], "their_moment_within_spheres_in_the_crystal_μB": [{"V": 1.51, "Mo": 1.61}, {"V": 1.48, "Mo": 1.61}]}, "structure": {"cell": {"a": 5.098, "c": 14.124}, "sites": [["V", "3a", 0, 0, 0], ["V", "3a", 0, 0, 0.1992], ["V", "3a", 0, 0, 0.5005], ["Mo", "3a", 0, 0, 0.6973], ["O", "9b", 0.0048, 0.687, 0.5975], ["O", "9b", 0.0143, 0.3066, 0.1011]], "relaxed_in": "r²SCAN+U (U = 1 eV on V and 2.7 eV on Mo)", "starting_structure": "a calculated one from the Materials Project", "slab": {"atoms": 100, "thickness_A": 18.7, "surface_cell": {"a": 5.1, "b": 11.1, "gamma": 90.0}}}, "ground_state": {"method": "r²SCAN+U", "program": "our DFT code", "energy_above_hull_meV_per_atom": 14, "magnetic_order": "antiferromagnetic"}, "notes_on_the_results": {"notes": ["A calculation of the band edges in HSE06 failed.", "In the slab's middle, the orbitals that have a U started from the crystal's own filling. Near its faces they went on from a thinner slab's, which had started from that too. The free atoms were slightly shaken. Some or all of the outer V ions ended in another filling than the crystal's. The outer ions' other fillings weren't searched, and one may lie lower."]}, "run_times": {"this_property": ["The learned potential PET-OMat, first guess at the structure, which DFT may not use (20 atoms): 8 s on 4 vCPUs (Intel Xeon).", "The learned potential PET-OMat, screening and relaxations of candidate slabs, 4 runs: from 49 s (at most 96 atoms, 1 face) to 5.1 min (at most 200 atoms, 8 faces) on 16 vCPUs (AMD EPYC), summing to 9.4 min.", "Our DFT code, r²SCAN+U single point, 21 runs (spin-polarised): from 20 s (20 atoms, 144 k-points) to 13 min (100 atoms, 18 k-points, cell with vacuum) on 16 vCPUs (AMD EPYC), summing to 63 min.", "Our DFT code, r²SCAN+U single point, 2 runs (60 atoms, 121 k-points, spin-polarised, cell with vacuum): 11 to 12 min each on 32 vCPUs (AMD EPYC).", "Our DFT code, r²SCAN+U relaxation in a fixed cell, 13 runs (spin-polarised): from 69 s (20 atoms, 144 k-points, 5 steps) to 13 min (100 atoms, 15 k-points, cell with vacuum, 8 steps) on 16 vCPUs (AMD EPYC), summing to 77 min.", "Our DFT code, r²SCAN+U single point with band energies, 6 runs (spin-polarised): from 10 s (20 atoms, 100 k-points, bands at 1 k-point) to 10 min (100 atoms, 18 k-points, bands at 22 k-points, cell with vacuum) on 16 vCPUs (AMD EPYC), summing to 40 min.", "Our DFT code, r²SCAN+U single point with band energies (20 atoms, 32 k-points, bands at 1 k-point, spin-polarised): 15 s on 4 vCPUs (AMD EPYC).", "Our DFT code, HSE06 single point with band energies (20 atoms, 32 k-points, bands at 3 k-points, spin-polarised): 68 s on 16 vCPUs (Intel Xeon).", "Our DFT code, HSE06 single point, with its SCF unconverged, 4 runs (spin-polarised, cell with vacuum): from 6.1 min (40 atoms, 16 k-points) to 21 min (60 atoms, 8 k-points) on 16 vCPUs (AMD EPYC), summing to 52 min.", "Our DFT code, HSE06 single point, unfinished, 2 runs (60 atoms, 8 k-points, spin-polarised, cell with vacuum): 10 h each on 16 vCPUs (AMD EPYC).", "Our DFT code, r²SCAN+U single point, with its SCF unconverged, 2 runs (60 atoms, 36 k-points, spin-polarised, cell with vacuum): 73 to 76 min each on 16 vCPUs (AMD EPYC).", "Our DFT code, r²SCAN+U single point, out of memory, 2 runs (60 atoms, 36 k-points, spin-polarised, cell with vacuum): 6 to 7 s each on 16 vCPUs (AMD EPYC).", "Our DFT code, r²SCAN+U single point (60 atoms, 36 k-points, spin-polarised, cell with vacuum): 79 min on 32 vCPUs (Intel Xeon).", "Our DFT code, r²SCAN+U single point (60 atoms, 36 k-points, spin-polarised, cell with vacuum): 49 min on 16 vCPUs (AMD EPYC).", "Our DFT code, HSE06 single point, 2 runs (40 atoms, 16 k-points, spin-polarised, cell with vacuum): 67 min to 1.9 h each on 16 vCPUs (AMD EPYC).", "Together these used 540 vCPU-hours.", "These runs were for 5 cuts of its faces together."]}}